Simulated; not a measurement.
{"formula": "LaTiO3", "space_group": "Pnma", "property": "surface energy and work function", "of": {"face": "(0 1 0)", "terminations": ["LaO, with O at 1.68 Å beneath it as cut", "O, with Ti at 0.30 Å beneath it as cut"]}, "method": {"name": "r²SCAN on a slab", "program": "dft"}, "notes": ["The cut breaks 19.2 La–O (2.47 to 2.73 Å) and 6.4 Ti–O (2.03 Å) bonds per nm², for the two new faces together.", "The slab's two sides differ, so its energy and stress are their means, and any pair of numbers is in the order of the terminations.", "The slab is bare and stoichiometric. A learned potential (PET-OMat) chose its cut and starting positions, from which r²SCAN relaxed it, with its middle held.", "The remaining notes are on the crystal's structure and ground state.", "Without a U, r²SCAN can turn an insulating oxide or halide with moments into a metal.", "r²SCAN can give a metal moments that are too large, or that the real one lacks, and can choose the wrong order."], "caution": "Some of these results are doubtful; see the notes after them.", "values": {"mean_surface_energy_J_per_m2": null, "work_function_eV": null}, "structure": {"cell": {"a": 5.603, "b": 7.944, "c": 5.588}, "sites": [["La", "4c", 0.0494, 0.25, 0.4932], ["Ti", "4a", 0, 0, 0], ["O", "4c", 0.4937, 0.25, 0.5763], ["O", "8d", 0.2037, 0.5384, 0.7097]], "relaxed_in": "r²SCAN", "starting_structure": "a measured one from the Crystallography Open Database", "slab": {"atoms": 40, "thickness_A": 15.9, "surface_cell": {"a": 5.59, "b": 5.6, "gamma": 90.0}}}, "ground_state": {"method": "r²SCAN", "program": "dft", "energy_above_hull_meV_per_atom": 0, "magnetic_order": "antiferromagnetic"}, "notes_on_the_results": {"notes": ["The slab, or the cell that it's set against, may not have kept the crystal's state of spins and orbitals. So its figures are unreliable, and none is given as a value.", "In r²SCAN+U (U = 1.4 eV on Ti) the crystal has a gap of 1.05 eV. Here it's relaxed and cut without the U, since our slabs can't be started from the orbitals that it fills with one. The slab's d or f electrons may still have settled in other orbitals than the crystal's, which isn't checked directly."], "on_the_method": {"known_error": "None applies, since it gives no value."}}, "run_times": {"this_property": ["The learned potential PET-OMat, first guess at the structure, which DFT may not use (20 atoms): 12 s on 4 vCPUs (AMD EPYC).", "The learned potential PET-OMat, screening and relaxations of candidate slabs, 4 runs (at most 96 atoms): from 70 s (1 face) to 5.0 min (12 faces) on 16 vCPUs, summing to 9.7 min.", "r²SCAN relaxation in a fixed cell, 5 runs (40 atoms, spin-polarised, cell with vacuum): from 13 min (35 k-points, 7 steps) to 46 min (35 k-points, 14 steps) on 16 vCPUs, summing to 2.7 h.", "r²SCAN single point, 6 runs (spin-polarised): from 4.3 min (20 atoms, 840 k-points) to 21 min (40 atoms, 100 k-points, cell with vacuum) on 16 vCPUs, summing to 63 min.", "r²SCAN single point with band energies, 2 runs (40 atoms, 70 k-points, spin-polarised, cell with vacuum): 9.0 min (bands at 22 k-points) and 22 min (bands at 29 k-points) on 16 vCPUs.", "Together these used 70 vCPU-hours.", "These runs were for 3 cuts of its faces together."]}}